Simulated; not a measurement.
{"formula": "Li2PtTeO6", "space_group": "Pnn2", "property": "Bader charges", "method": {"name": "r²SCAN, with Bader's analysis of the density", "program": "our DFT code", "known_error": "In our tests on over 100 crystals, our DFT code's and VASP's mean charges of an element differed by 0.01 e in the median, and by about 0.3 e at most, in perchlorates, where our DFT code's match a calculation with all the electrons."}, "notes": ["A Bader charge is not an oxidation state: in a salt it's usually smaller, and in an alloy it also counts how the atoms share the space.", "Our own script averages the atoms' charges, and gives any maximum of the density on a bond between two like atoms of a non-metal or metalloid to those atoms.", "The values leave out spin–orbit coupling.", "The remaining notes are on the crystal's structure and ground state.", "In our tests on compounds of Rh, Ir, Pd, Pt or Au with oxygen or a halogen, the gap in r²SCAN was typically 30 to 50% narrower than HSE06's, which may itself be too wide."], "values": {"mean_charges_e": {"Li": 0.91, "Pt": 1.67, "Te": 3.34, "O": -1.14}, "mean_basin_volumes_Å3": {"Li": 3.0, "Pt": 12.6, "Te": 8.9, "O": 12.8}}, "structure": {"cell": {"a": 4.81, "b": 5.182, "c": 8.374}, "sites": [["Li", "2a", 0, 0, 0], ["Li", "2b", 0, 0.5, 0.3953], ["Pt", "2a", 0, 0, 0.6024], ["Te", "2b", 0, 0.5, 0.7885], ["O", "4c", 0.2052, 0.3348, 0.6136], ["O", "4c", 0.2116, 0.8199, 0.7758], ["O", "4c", 0.2456, 0.3311, 0.9392]], "relaxed_in": "r²SCAN", "starting_structure": "a calculated one from the Open Quantum Materials Database"}, "ground_state": {"method": "r²SCAN", "program": "our DFT code", "energy_above_hull_meV_per_atom": 0, "magnetic_order": "none"}, "run_times": {"this_property": ["Our DFT code, r²SCAN single point with Bader charges (20 atoms, 180 k-points): 20 s on 4 vCPUs (AMD EPYC)."]}}